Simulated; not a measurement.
{"formula": "ScPd4Ga2Al", "space_group": "R-3m", "property": "orbital make-up of the electronic states", "method": {"name": "r²SCAN, with Löwdin's projections of the states", "program": "our DFT code", "known_error": "In our tests on 61 crystals, our DFT code and VASP agreed within 0.05 eV on a centre and 1 point on a share nine times in ten, but another choice of orbitals often changes a share by 10 to 60% of itself, and typically moves a centre by 0.1 eV, or by 0.3 for an early metal's d and 0.7 for a metal's p."}, "notes": ["Our DFT code projects the states on free atoms' orbitals, made orthogonal by Löwdin's method, and our own script averages over energy, so counts and shares are approximate.", "A shell's centre is the mean energy of the middle 80% of its filled states, over all its element's atoms, and its marks are the means around their 10% and 90% points. Its count includes its share of the bonds, so a formally empty shell has one too.", "Energies are from the Fermi level, and states are counted down to −12 eV, or −17 for Sc 3d, Ga 4s, Ga 4p and Al 3p. A shell may have gaps between its marks, so its centre is a mean and needn't be a level. Weight in a distant band can pull a mark far out, and the centre too.", "Densities of states are of both spins, and are converged to about 5%, except beside narrow peaks and in dips. Those at the Fermi level are averaged over about 0.1 eV, so beside a steep edge they take in its tail.", "The rest of the states lies in shells that aren't named, such as most elements' outer s, or in no orbital, as between the atoms. Most metals' empty p shells aren't projected on, so their neighbours' counts and shares take in part of that weight.", "The d shell of Sc is wide enough to take in part of the neighbours' states, so its weight in the filled states and at the Fermi level can be too high."], "values": {"filled_shells": {"Sc 3d": {"electrons_per_atom": 1.7, "centre_eV": -2.94, "lower_mark_eV": -6.2, "upper_mark_eV": -0.4}, "Pd 4d": {"electrons_per_atom": 9.3, "centre_eV": -3.81, "lower_mark_eV": -5.4, "upper_mark_eV": -2.2}, "Ga 4s": {"electrons_per_atom": 1.1, "centre_eV": -7.28, "lower_mark_eV": -9.2, "upper_mark_eV": -1.9}, "Ga 4p": {"electrons_per_atom": 2.3, "centre_eV": -3.61, "lower_mark_eV": -6.6, "upper_mark_eV": -0.6}, "Al 3p": {"electrons_per_atom": 2.1, "centre_eV": -4.36, "lower_mark_eV": -8.4, "upper_mark_eV": -0.9}}, "states_at_the_fermi_level_per_eV_per_atom": 0.4, "mean_states_per_eV_per_atom_in_ranges_from_the_fermi_level": {"−1.5 to 0 eV": 0.4, "−0.3 to 0 eV": 0.37, "0 to 0.3 eV": 0.39, "0 to 1.5 eV": 0.41}, "shares_at_the_fermi_level_percent": {"Pd 4d": 29, "Ga 4p": 28, "Sc 3d": 19, "Al 3p": 7, "Ga 4s": 6, "the rest": 12}, "states_at_the_fermi_level_per_eV_per_atom_of_its_element": {"Sc 3d": 0.61, "Pd 4d": 0.23, "Ga 4s": 0.093, "Ga 4p": 0.45, "Al 3p": 0.21}}, "structure": {"cell": {"a": 4.405, "c": 21.661}, "sites": [["Sc", "3a", 0, 0, 0], ["Pd", "6c", 0, 0, 0.1295], ["Pd", "6c", 0, 0, 0.3839], ["Ga", "6c", 0, 0, 0.2529], ["Al", "3b", 0, 0, 0.5]], "relaxed_in": "r²SCAN", "starting_structure": "a calculated one from the Alexandria database"}, "ground_state": {"method": "r²SCAN", "program": "our DFT code", "energy_above_hull_meV_per_atom": 43, "magnetic_order": "none"}, "notes_on_the_results": {"notes": ["Within 1.5 eV of the Fermi level the density of states, per eV and atom and averaged over about 0.1 eV, is highest (0.67) at −0.95 eV. It stays above half of that from −1.18 to +0.78 eV. Within 1.5 eV of the Fermi level it is lowest (0.16) at the lower end of that range."]}, "run_times": {"this_property": ["Our DFT code, r²SCAN single point with density of states (8 atoms, 10×10×10 k-mesh, 18×18×18 k-mesh for the density of states): 21 s on 16 vCPUs (AMD EPYC)."]}}